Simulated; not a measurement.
{"formula": "Rb2PtH6", "space_group": "Fm-3m", "property": "electric field gradients and quadrupole couplings", "method": {"name": "r²SCAN", "program": "dft", "known_error": "In our tests on 74 crystals, 83 quadrupole couplings of various elements lay typically 10% from the measured ones, and within 25% four times in five, though small ones can be far off."}, "notes": ["The gradients are for atoms at rest. Vzz is the tensor's principal value of largest size. A coupling is the size of eQVzz/h, for the isotope's tabulated quadrupole moment Q (Stone, IAEA, INDC(NDS)-0833, 2021).", "Spin–orbit coupling is left out, which can move the gradients at and beside Pt. In our tests it moved some heavy elements' by next to nothing, and Bi's in Bi₂Se₃ by over half.", "Our tests had no ²H.", "The remaining notes are on the crystal's structure and ground state.", "The gap in r²SCAN is typically 20 to 30% too narrow, by our tests.", "With spin–orbit coupling a gap in r²SCAN is usually too narrow, so it needn't be nearer the real one than the gap without."], "structure": {"cell": {"a": 8.505}, "sites": [["Rb", "8c", 0.25, 0.25, 0.25], ["Pt", "4a", 0, 0, 0], ["H", "24e", 0.193, 0, 0]], "relaxed_in": "r²SCAN", "starting_structure": "a calculated one from the Materials Project"}, "values": {"sites": {"Rb": {"Vzz_1e21_V_per_m2": 0.0}, "Pt": {"Vzz_1e21_V_per_m2": 0.0}, "H": {"Vzz_1e21_V_per_m2": 1.29, "asymmetry": 0.0, "Vzz_axis": "along ⟨100⟩ (towards a neighbouring Pt)", "isotope": "2H", "quadrupole_coupling_size_MHz": 0.089, "highest_NQR_line_MHz": 0.067}}}, "ground_state": {"method": "r²SCAN", "program": "dft", "energy_above_hull_meV_per_atom": 0, "magnetic_order": "none"}, "notes_on_the_results": {"notes": ["Among the atoms of H, Vzz lies along 3 different directions."]}, "run_times": {"this_property": ["r²SCAN single point with electric field gradients (9 atoms, 6×6×6 k-mesh): 4 s on 4 vCPUs (AMD EPYC)."]}}